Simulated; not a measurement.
{"formula": "ScI2Br", "space_group": "Immm", "property": "spin–orbit splittings at the band edges", "method": {"name": "r²SCAN with spin–orbit coupling", "program": "dft", "known_error": "In our tests on 11 semiconductors with no atom heavier than tellurium, r²SCAN's split-off energies were typically 5% under the measured ones (in Carrier and Wei, arXiv:cond-mat/0403409), while its gaps are usually too narrow, and its spin splittings have had only one test against measurement (Sakano et al., arXiv:1205.3005)."}, "notes": ["The bands, and so the gap, were made self-consistent with spin–orbit coupling, with no atom moved.", "The crystal has an inversion, which with time reversal keeps every level twofold, so no band's spins are split.", "Coordinates of k are in the reciprocal axes of the conventional cell.", "The remaining notes are on the crystal's structure and ground state.", "The gap of a halide in r²SCAN+rVV10 is typically 25 to 35% too narrow, by our tests.", "With spin–orbit coupling a gap in r²SCAN+rVV10 is usually too narrow, so it needn't be nearer the real one than the gap without."], "caution": "The crystal's structure or ground state is in some doubt; see the notes after the results.", "values": {"r²SCAN_gap_without_the_coupling_eV": 1.87, "r²SCAN_gap_with_the_coupling_eV": 1.77, "valence_top_at": "Γ", "conduction_bottom_at": "zone-boundary point k = (0, 0, 1)", "valence_spin_splitting_meV": 0, "valence_spin_splitting_coefficient_α_eV_Å": 0, "conduction_spin_splitting_meV": 0, "conduction_spin_splitting_coefficient_α_eV_Å": 0}, "structure": {"cell": {"a": 4.073, "b": 5.277, "c": 13.102}, "sites": [["Sc", "2a", 0, 0, 0], ["I", "4j", 0.5, 0, 0.1553], ["Br", "2d", 0.5, 0, 0.5]], "relaxed_in": "r²SCAN+rVV10", "starting_structure": "a calculated one from the Alexandria database"}, "ground_state": {"method": "r²SCAN+rVV10", "program": "dft", "energy_above_hull_meV_per_atom": 60, "magnetic_order": "none"}, "notes_on_the_results": {"notes": ["Without the coupling, neither edge is a threefold level that lies clear of the other bands, so no split-off energy is given.", "The remaining notes are on the crystal's structure and ground state.", "The crystal's relaxation moved far from the starting structure.", "The crystal's relaxation began in space group C2/m with 4 atoms in the primitive cell, and ended within 0.03 Å of the higher symmetry of space group Immm."]}, "run_times": {"this_property": ["r²SCAN single point, 2 runs (4 atoms): 7 s (72 k-points) and 14 s (315 k-points) on 4 vCPUs (Intel Xeon).", "r²SCAN single point with band energies, 3 runs (4 atoms, 72 k-points): from 9 s (bands at 41 k-points) to 10 s (bands at 114 k-points) on 4 vCPUs (Intel Xeon), summing to 28 s.", "r²SCAN+SOC single point with band energies (4 atoms, 72 k-points, with a search for the band edges over many further k-points): 6 s on 16 vCPUs (AMD EPYC).", "Together these used 4.9 vCPU-minutes."]}}